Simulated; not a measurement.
{"formula": "Li2BaMg2Si2", "space_group": "R-3m", "property": "surface energy and work function", "of": {"face": "(1 0 -1 1)", "termination": "Li, with Si at 1.29 Å beneath it as cut"}, "method": {"name": "r²SCAN on a slab", "program": "dft", "known_error": "In our r²SCAN tests, work functions were 0.2 eV too low on average and up to 0.7 (37 faces of 16 crystals), and five elements' mean surface energies within 21% of measurement; compounds' are untested."}, "notes": ["The surface stress is rough: in our test on one face of a metal, it went from 0.8 to 1.9 N/m with the mesh and the thickness.", "The cut isn't flat, but goes round some atoms.", "The cut breaks 9.9 Li–Ba (3.66 Å), 9.9 Li–Mg (2.82 Å), 5.0 Ba–Si (3.57 Å), 5.0 Li–Si (2.64 Å), 5.0 Mg–Si (2.87 Å) and 2.5 Mg–Mg (3.09 Å) bonds per nm², for the two new faces together.", "The slab is bare and stoichiometric. A learned potential (PET-OMat) chose its cut and starting positions, from which r²SCAN relaxed it. A reconstruction may have been missed, and no other thickness was tried."], "caution": "Some of these results are doubtful; see the notes after them.", "values": {"surface_energy_J_per_m2": 0.6, "work_function_eV": 2.51, "tensile_surface_stress_averaged_over_directions_N_per_m": 0.8, "outer_atoms_move_out_from_slab_middle_A": {"Li": -0.08}}, "structure": {"cell": {"a": 4.567, "c": 26.178}, "sites": [["Li", "6c", 0, 0, 0.4303], ["Ba", "3a", 0, 0, 0], ["Mg", "6c", 0, 0, 0.1357], ["Si", "6c", 0, 0, 0.2413]], "relaxed_in": "r²SCAN", "starting_structure": "a measured one from the Crystallography Open Database", "slab": {"atoms": 28, "thickness_A": 15.6, "surface_cell": {"a": 4.57, "b": 9.12, "gamma": 104.5}}}, "ground_state": {"method": "r²SCAN", "program": "dft", "energy_above_hull_meV_per_atom": 0, "magnetic_order": "none"}, "notes_on_the_results": {"notes": ["Those differ slightly, which adds to the error of any difference between the runs, and can by itself fail a check.", "The slab has a gap of 0.14 eV, at whose middle the Fermi level is taken.", "The remaining notes are on the crystal's structure and ground state.", "The ground state's bands, in r²SCAN, touch or overlap only slightly, and that functional can close a real gap."]}, "run_times": {"this_property": ["The learned potential PET-OMat, first guess at the structure, which DFT may not use (7 atoms): 16 s on 4 vCPUs (Intel Xeon).", "The learned potential PET-OMat, screening and relaxations of candidate slabs, 3 runs (at most 112 atoms): from 22 s (1 face) to 3.6 min (14 faces) on 16 vCPUs (Intel Xeon), summing to 4.8 min.", "r²SCAN relaxation in a fixed cell, 4 runs (cell with vacuum): from 30 s (28 atoms, 32 k-points, 4 steps) to 45 s (56 atoms, 16 k-points, 5 steps) on 16 vCPUs (Intel Xeon), summing to 2.6 min.", "r²SCAN single point, 5 runs: from 27 s (14 atoms, 648 k-points) to 76 s (28 atoms, 72 k-points, cell with vacuum) on 16 vCPUs (Intel Xeon), summing to 4.7 min.", "r²SCAN single point, 2 runs (7 atoms): 77 s (1,224 k-points) and 81 s (1,296 k-points) on 4 vCPUs (Intel Xeon).", "r²SCAN single point with band energies, 2 runs (cell with vacuum): 52 s (56 atoms, 36 k-points, bands at 12 k-points) and 2.2 min (28 atoms, 72 k-points, bands at 18 k-points) on 16 vCPUs.", "r²SCAN single point (28 atoms, 84 k-points, cell with vacuum): 50 s on 16 vCPUs (Intel Xeon).", "Together these used 4.5 vCPU-hours.", "These runs were for 4 cuts of its faces together."]}}